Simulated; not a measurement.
{"formula": "CuNiP2O7", "space_group": "C2", "property": "magnetic ground state among collinear orders", "method": {"name": "r²SCAN+U (U = 2.4 eV on Ni)", "program": "dft", "known_error": "On oxides and halides with a U in our tests, it told rightly whether a magnet has a net moment or is an antiferromagnet in 158 of 184, missed measured ordered moments by 0.3 μB on average, and gave an order to 10 of 11 that really have none. Its competing phases and elements may have used one too. Put on one zero, their energies agreed within 0.13 meV per atom in nine of ten, but about one magnetic run in fifty ended in another state."}, "notes": ["The moments are spins alone, and a site's is that within a sphere whose radius is about 0.4 of its atom's shortest bond.", "r²SCAN binds monovalent Cu in oxides too weakly against divalent Cu and the metal, by about 0.1 eV for each Cu atom in our test against measurement. So it makes Cu₂O unstable against CuO and Cu, though the real one is stable."], "caution": "Some of these results are doubtful; see the notes after them.", "structure": {"cell": {"a": 6.587, "b": 8.198, "c": 4.51, "beta": 106.11}, "sites": [["Cu", "2a", 0, 0, 0], ["Ni", "2a", 0, 0.3746, 0], ["P", "4c", 0.2084, 0.6991, 0.4077], ["O", "2b", 0, 0.7418, 0.5], ["O", "4c", 0.1206, 0.1875, 0.282], ["O", "4c", 0.1941, 0.5412, 0.2371], ["O", "4c", 0.2314, 0.848, 0.2118]], "relaxed_in": "r²SCAN+U (U = 2.4 eV on Ni)", "starting_structure": "a calculated one from the Open Quantum Materials Database"}, "values": {"magnetic_order": "antiferromagnetic", "kind_of_order_is_decided_in_this_method": true, "net_moment_μB_per_formula_unit": 0.0, "site_moments_μB": {"Cu": [0.72, -0.72], "Ni": [1.72, -1.72]}, "list_of_orders": [{"order": "the ground state's order (spins opposed in all of the Cu–Ni pairs at 3.07 Å, all at 3.45 Å and all of the Cu–Cu pairs at 4.51 Å)", "energy_meV_per_magnetic_atom": -13.0}, {"order": "Cu opposed to Ni (spins opposed in all of the Cu–Ni pairs at 3.07 Å, all at 3.45 Å and none of the Cu–Cu pairs at 4.51 Å)", "energy_meV_per_magnetic_atom": -8.5}, {"order": "spins opposed in all of the Cu–Ni pairs at 3.07 Å, none at 3.45 Å and none of the Cu–Cu pairs at 4.51 Å", "energy_meV_per_magnetic_atom": -8.2}, {"order": "parallel spins", "energy_meV_per_magnetic_atom": 0}]}, "ground_state": {"method": "r²SCAN+U", "program": "dft", "energy_above_hull_meV_per_atom": 19}, "notes_on_the_results": {"notes": ["By their coarse meshes of k-points, the list's energies can be several meV off.", "The crystal lies 19 meV per atom above another structure of this formula, one built by analogy with a form of CuZnP₂O₇, in space group P-1.", "Spins are opposed in all of the Cu–Ni pairs at 3.07 Å and in all at 3.45 Å.", "This is the lowest state found from 13 collinear starts. The list's distances and energies, per Cu or Ni atom, are from rougher runs with fewer k-points, on the structure relaxed from parallel spins. With the full k-points, and relaxed only where that promised a gain, this state lies 13.0 meV per Cu or Ni atom below parallel spins. Relaxing this order promised next to no gain, so its structure is the one to which the parallel start relaxed. The list leaves out further states, from −7.3 up.", "The crystal has moments on Cu, which has no U, and in our tests on such compounds the gap in r²SCAN+U was typically a third of HSE06's."]}}